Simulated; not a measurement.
{"formula": "Sr2SiS4", "space_group": "Ama2", "property": "relaxed structure and formation energy", "method": {"name": "r²SCAN+rVV10", "program": "dft"}, "notes": ["A learned potential took the relaxation's first steps, and DFT finished it. No distortion of lower symmetry was looked for, except any that an order of spins or orbitals brings, so the crystal may be unstable against one.", "The hull is built from a list of measured and predicted phases of these elements, in the same method. Most of those were relaxed by a learned potential and then loosely by DFT, which in a few left the potential's cell as it was.", "A label such as Sr1 counts that element's sites, in the structure's order.", "The gap in r²SCAN+rVV10 is typically 20 to 30% too narrow, by our tests."], "structure": {"cell": {"a": 9.711, "b": 10.107, "c": 7.089}, "sites": [["Sr", "4a", 0, 0, 0], ["Sr", "4b", 0.25, 0.1861, 0.447], ["Si", "4b", 0.25, 0.2749, 0.9617], ["S", "4b", 0.25, 0.0878, 0.8215], ["S", "4b", 0.25, 0.4232, 0.745], ["S", "8c", 0.0697, 0.2848, 0.1326]], "relaxed_in": "r²SCAN+rVV10", "before_relaxation": {"source": "a guess, made by putting other elements into another crystal's structure, and relaxing or resizing it with learned potentials", "space_group": "Ama2", "cell": {"a": 9.793, "b": 10.158, "c": 7.1}, "sites": [["Sr", "4a", 0, 0, 0], ["Sr", "4b", 0.25, 0.1843, 0.4476], ["Si", "4b", 0.25, 0.2745, 0.9623], ["S", "4b", 0.25, 0.0878, 0.8231], ["S", "4b", 0.25, 0.4219, 0.7459], ["S", "8c", 0.0714, 0.2835, 0.1338]]}}, "values": {"formation_energy_eV_per_atom": -1.814, "energy_above_hull_meV_per_atom": 26, "cohesive_energy_eV_per_atom": 4.82, "band_gap_eV": 3.75, "gap_is_direct": true, "least_direct_gap_eV": 3.75, "density_g_per_cm3": 3.17, "volume_Å3_per_atom": 24.85, "magnetic_order": "none", "dimensions_of_bonding": 3, "is_polar": true, "nearest_neighbours_Å": {"Si–S": 2.13, "Sr–S": 2.83}, "neighbours": {"Sr1": "8 S at 2.88 to 3.46 Å [SrS₈ triangular dodecahedron]", "Sr2": "7 S at 2.83 to 3.38 Å", "Si": "4 S (2 at 2.13, 1 at 2.14 and 1 at 2.15 Å) [SiS₄ tetrahedron]", "S1": "1 Si at 2.14 Å and 3 Sr (1 at 2.83 and 2 at 2.88 Å)", "S2": "1 Si at 2.15 Å and 4 Sr (1 at 3.02, 2 at 3.08 and 1 at 3.19 Å)", "S3": "1 Si at 2.13 Å and 4 Sr at 3.00 to 3.46 Å"}, "shortest_distances_of_other_pairs_Å": {"Sr–Si": 3.56}, "lowest_mixture_of_other_formulas": [{"formula": "SrSi2S5", "space_group": "I-42d", "share_of_atoms": 0.571, "formation_energy_eV_per_atom": -1.238, "structure_is_from": "our own calculations"}, {"formula": "SrS", "space_group": "Fm-3m", "share_of_atoms": 0.429, "formation_energy_eV_per_atom": -2.489, "structure_is_from": "the Materials Project"}], "energy_above_that_mixture_meV_per_atom": -40}, "measured": ["Measured on Sr2SiS4 (monoclinic P21/m): band gap 4.35 eV (powder, diffuse reflectance).", "Measured on Sr2SiS4 (monoclinic, P21/m): density 3.23 g/cm³ (X-ray density).", "Measured on Sr2SiS4 (monoclinic, P21/m): density 3.18 g/cm³ (direct density measurement).", "Measured on Sr2SiS4 (P21/m): optical gap 4.35 eV (roughly, the onset of absorption, at an unstated temperature, by diffuse reflectance, on a powder)."], "notes_on_the_results": {"notes": ["Through its 8 S, Sr1 shares faces with 2 Sr, edges with 6 Sr and 2 Si, and corners with 4 Sr and 4 Si. Through its 7 S, Sr2 shares faces with 2 Sr, edges with 4 Sr and 2 Si, and corners with 6 Sr and 3 Si. Through its 4 S, Si shares edges with 4 Sr, and corners with 7 Sr.", "The formation energy is relative to fcc Sr (ferromagnetic in r²SCAN+rVV10, unlike the real metal; the moments lower that metal by about 8 meV per Sr atom), diamond Si and orthorhombic S₈.", "The crystal lies 26 meV per atom above another structure of this formula, one from the Materials Project in space group P2_1/m. That structure has a formation energy of −1.840 eV per atom and 24.1 Å³ per atom, and is listed with 14 atoms in its primitive cell. On its own mesh of k-points, that structure's gap is 3.4 eV in r²SCAN+rVV10. The Materials Project or the COD lists a sample in that space group.", "The relaxed crystal is itself among the listed phases, one built by analogy with a form of Sr₂SnS₄.", "No moments survive from a start with parallel spins.", "The band gap is direct, at the zone-boundary point k = (0, 1, 0). The conduction bands are as low at a point near k = (0.33, 0, 0), to within 0.01 eV. Here k is in the reciprocal axes of the conventional cell."], "on_the_method": {"known_error": "On compounds with a large volume per atom in our tests, it missed measured formation enthalpies by 0.06 eV per atom and volumes by 1.7% on average. Its competing phases and elements may have used any of our builds. Put on one zero, their energies agreed within 0.13 meV per atom in nine of ten, but about one magnetic run in fifty ended in another state."}}, "run_times": {"relaxation_and_ground_state": ["The learned potential PET-MAD, first guess at the structure, which DFT may not use (14 atoms): 11 s on 4 vCPUs (AMD EPYC).", "r²SCAN+rVV10 single point, 2 runs (14 atoms): 25 s (108 k-points) and 38 s (32 k-points, spin-polarised) on 4 vCPUs (Intel Xeon).", "r²SCAN+rVV10 relaxation (14 atoms, 32 k-points, 5 steps): 23 s on 16 vCPUs (Intel Xeon).", "r²SCAN+rVV10 single point with band energies, 2 runs (14 atoms, 32 k-points): 6 s (bands at 31 k-points) and 9 s (bands at 55 k-points) on 16 vCPUs (AMD EPYC).", "Together these used 15 vCPU-minutes."]}}